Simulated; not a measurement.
{"formula": "MgCrP2O7", "space_group": "P2_1/c", "property": "effective masses", "method": {"name": "r²SCAN+U without spin–orbit coupling or phonons, as the bare bands' conductivity masses, averaged over each edge's carriers at 300 K", "program": "The DFT code and BoltzTraP2 26.3.1"}, "notes": ["A carrier's mass is the harmonic mean over directions.", "The distance to the next band is the least at one k-point, among the states within 0.1 eV of the edge.", "The moments are held in their order, which a real crystal may have lost at 300 K. Another order, even of nearly the same energy, can halve or double a heavy mass.", "Values are capped at 50 mₑ. A heavier mass is only rough, and the interpolation's noise can make it far too light.", "These masses can depend strongly on the U, and with the same U two codes differed by a quarter in one of our tests. Real carriers in such a crystal may hop as small polarons, which are left out.", "Coordinates of k are in the reciprocal axes of the conventional cell.", "The remaining notes are on the crystal's structure and ground state.", "In our tests on oxides, the gap in r²SCAN with a U missed measured ones by 0.5 eV on average, and was about as often too wide as too narrow.", "r²SCAN+U can choose the wrong magnetic order, or give one to a crystal that really has none."], "caution": "Some of these results are doubtful; see the notes after them.", "values": {"electron_mass_mₑ": 17, "electron_masses_by_direction_mₑ": {"along b": 6.4, "along a": "over 50", "normal to the ab plane": "over 50"}, "electron_density_of_states_mass_mₑ": 13, "effective_density_of_conduction_states_at_300_K_per_cm3": 1.1e+21, "conduction_bottom_at": "zone-boundary point k = (0.5, 0, −0.5)", "distance_to_the_next_conduction_band_of_its_spin_eV": 0.0, "hole_mass_mₑ": 18, "hole_masses_by_direction_mₑ": {"along [101]": 7.6, "along b": 35, "at 17° from [10−1]": "over 50"}, "hole_density_of_states_mass_mₑ": 17, "effective_density_of_valence_states_at_300_K_per_cm3": 1.8e+21, "valence_top_at": "near k = (0.16, 0, 0.27)", "distance_to_the_next_valence_band_of_its_spin_eV": 0.0}, "structure": {"cell": {"a": 7.008, "b": 8.312, "c": 9.265, "beta": 109.88}, "sites": [["Mg", "4e", 0.1875, 0.0676, 0.3143], ["Cr", "4e", 0.2595, 0.0623, 0.8886], ["P", "4e", 0.0403, 0.7273, 0.9722], ["P", "4e", 0.4302, 0.7428, 0.2492], ["O", "4e", -0.0025, 0.5878, 0.8621], ["O", "4e", 0.0445, 0.6116, 0.3919], ["O", "4e", 0.1105, 0.2413, 0.4409], ["O", "4e", 0.2576, 0.6881, 0.0917], ["O", "4e", 0.3727, 0.5978, 0.7965], ["O", "4e", 0.3787, 0.2487, 0.2961], ["O", "4e", 0.4476, 0.6096, 0.3654]], "relaxed_in": "r²SCAN+U (U = 1 eV on Cr)", "starting_structure": "a calculated one from the Materials Project"}, "ground_state": {"method": "r²SCAN+U", "program": "dft", "energy_above_hull_meV_per_atom": 39, "magnetic_order": "antiferromagnetic"}, "notes_on_the_results": {"notes": ["Electrons, whose edge lies at the zone-boundary point k = (0.5, 0, −0.5): 6.43 mₑ along b, 52 along a and over 620 normal to the ab plane, with a harmonic mean of 17.0. Their density-of-states mass, with all bands and valleys, is 12.6 mₑ. At the edge's own wavevector, the next band of its spin lies 0.29 eV higher. Among the states within 0.1 eV of the edge, that vertical distance falls to zero.", "Holes, whose edge lies at a point near k = (0.16, 0, 0.27): 7.63 mₑ along [101], 34.8 along b and 95 at 17° from [10−1], with a harmonic mean of 17.6. Their density-of-states mass, with all bands and valleys, is 17.0 mₑ. At the edge's own wavevector, the next band of its spin lies 0.06 eV lower. Among the states within 0.1 eV of the edge, that vertical distance falls to zero.", "The gap of these bands, 2.18 eV, is well under HSE06's, 4.12, but HSE06 can overstate the gaps of such compounds, so either may be the nearer.", "The remaining notes are on the crystal's structure and ground state.", "Another structure of this formula, one from the Materials Project in space group P-1, lies 28 meV per atom below the crystal."], "on_the_method": {"known_error": "We have no test on magnets or on bands as narrow as its electrons' and holes', whose masses depend strongly on the functional and the U, and whose real carriers often hop as small polarons."}}, "run_times": {"this_property": ["r²SCAN+U single point with band energies, 6 runs (44 atoms, 72 k-points, spin-polarised): from 83 s (bands at 2 k-points) to 17 min (bands at 320 k-points) on 16 vCPUs, summing to 39 min.", "BoltzTraP2, band interpolation and Boltzmann transport (44 atoms, 8 bands, 461 irreducible k-points): 6 s on 4 vCPUs (AMD EPYC).", "Together these used 10 vCPU-hours."]}}